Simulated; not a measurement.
{"material": "amorphous SiO₂/largely crystalline HfO₂ with an oxide layer of 50% Dy and 50% Sm", "family": "dipole layers between amorphous silica and largely crystalline hafnia", "design": {"dopant": "Dy", "codopant": "Sm", "share": 50}, "added_cations_1e14_per_cm2": {"Dy": 3.63, "Sm": 3.63}, "method": "Learned potentials made this structure. NEP89 quenched the two films, and PET-MAD relaxed them, and then, with every mass set to 25 u, melted the middle of the stack at 5000 K, held it at 3200 K for 4.5 ps, cooled it to 1400 K in 9 ps and then to 100 K, and relaxed it. r²SCAN in our DFT code at 500 eV (PAW, Γ point, dipole correction) then relaxed it for up to 12 steps, towards 0.12 eV/Å. Atoms tagged 0 stayed where the potentials put them, and those tagged 2 moved as one body. The undoped stacks' and crystalline oxides' values were calculated beforehand in our DFT code, with the same PAW files. A threshold shift is the vacuum step of a blank, which is the same stack with a layer of HfO₂, less this stack's. The learned potential is poor for open 4f shells, so it melted Y in place of Dy, and only the DFT relaxation tells the two apart. There Dy is trivalent, with its 4f electrons held in the core, so their levels are left out of the gap. The learned potential is poor for open 4f shells, so it melted Y in place of Sm, and only the DFT relaxation tells the two apart. There Sm is trivalent, with its 4f electrons held in the core, so their levels are left out of the gap.", "check_against_measurements": "This method missed its check: for six elements, differences between mean shifts were 0.32 V off, where 0.25 was allowed and predicting no change gives 0.44. That supports a large change's direction, and not its size. The other quantities are unchecked. Measured with Dy alone, in other stacks: about −0.25 V from a 1 nm cap, of which an unknown share reached the interface (Van Elshocht et al., Journal of Vacuum Science and Technology B 27, 209, 2009). No measured shift was compared for Sm.", "limits": "There is no silicon channel, gate metal or fixed charge, and the layer was put at the interface by hand. The potentials have no explicit long-range electrostatics. PET-MAD's energies favour large dipoles more than r²SCAN's do, so it probably exaggerates differences between layers. The slab's free faces can set its gap. The melt's height is fixed by an assumed volume for each oxide, which the added thickness mostly repeats.", "note": "This is one small glass. Its step scatters from glass to glass by 0.6 to 1.2 V, depending on the layer, so only the mean of many is a prediction. A state's shares are as our DFT code divides it among the atoms, and another division would give other shares.", "caution": "Some of these results are doubtful; see the notes after them.", "zero_of_the_shifts": "The blank only adds HfO₂ to HfO₂, which should shift nothing, yet its vacuum step lies 0.26 ± 0.05 V from that of the stack with no layer, for an unknown cause. So the zero of these shifts is unsure by about that much, and those from the blank were mostly more negative than the measured ones.", "threshold_shift_of_all_cells_V": {"mean": -0.524, "standard_error": 0.077, "cells": 128, "mean_from_the_stack_with_no_layer": -0.259}, "r2SCAN": {"vacuum_step_hafnia_less_silica_eV": -1.484, "slab_gap_eV": 4.167, "highest_filled_state_shares": {"O": 0.95, "Si": 0.0, "Hf": 0.01, "Sm": 0.03, "Dy": 0.01}, "lowest_empty_state_shares": {"O": 0.39, "Si": 0.0, "Hf": 0.61, "Sm": 0.0, "Dy": 0.0}, "threshold_shift_V": 0.339, "largest_force_left_eV_per_angstrom": 0.098, "dopants": {"Dy": {"effective_coordination_number": 5.3, "oxygen_bond_angstrom": 2.274, "share_of_its_oxygens_on_Si": 0.59, "share_of_its_oxygens_on_Hf": 0.36}, "Sm": {"effective_coordination_number": 4.7, "oxygen_bond_angstrom": 2.312, "share_of_its_oxygens_on_Si": 0.53, "share_of_its_oxygens_on_Hf": 0.47}}, "Si_O_Si_bridges": 40, "oxygens_on_one_Si": 16, "O_O_bonds": 0}, "structure_from_the_learned_potentials": {"cell_angstrom": [10.5, 10.5, 29.0], "elements": "O O O O O O O O O Si O O Si Si O Si Si Si O O O O O O O Si O O O O O Si O O O O O O O O O O Si Si Si O Si O O O Si O O O Si Si O O Si Si Si O Si O Si Si O O Si O Si Si O Hf O O Hf Hf Hf O O Hf Hf O O O O Hf O O O O Hf Hf Hf Hf Hf O O O O Hf Hf O O O Hf O Hf O O O Hf Hf O O Hf O O Hf O Hf O O O Hf Hf O O O O O O Hf O O O O O O O O O O O O O O O Sm Sm O Sm O O Dy Dy O O Sm Dy O Dy O", "tags": "01101110110101000101001000100111001000011100110111111101000100000100111121112212122111121122111111222112222212221121222222121221111122122212111111111111111111111111", "positions_angstrom": [[2.528, 2.356, 7.731], [2.616, 8.199, 10.748], [9.635, 10.119, 10.834], [9.384, 2.866, 5.459], [3.278, 0.058, 11.222], [1.253, 6.285, 12.815], [0.545, 8.895, 12.637], [5.701, 1.542, 8.117], [5.283, 1.818, 10.756], [1.652, 7.173, 9.877], [9.777, 0.232, 5.728], [1.988, 5.686, 10.291], [1.121, 2.605, 8.505], [10.167, 10.233, 12.387], [4.651, 5.591, 5.189], [5.046, 5.304, 8.343], [5.757, 1.38, 6.504], [10.361, 9.438, 9.543], [10.267, 6.33, 7.544], [8.285, 4.313, 12.248], [6.161, 8.542, 7.846], [0.676, 4.146, 8.349], [2.227, 6.046, 15.547], [8.3, 8.687, 6.177], [2.06, 7.514, 8.329], [2.782, 2.344, 6.113], [4.046, 9.384, 8.976], [6.246, 7.569, 5.403], [6.214, 5.723, 7.311], [7.264, 7.177, 12.654], [0.137, 7.856, 9.932], [1.154, 7.722, 13.557], [2.756, 3.814, 5.425], [6.211, 10.37, 6.029], [7.401, 3.098, 9.924], [10.495, 1.789, 7.664], [9.468, 9.701, 8.183], [2.093, 6.323, 6.02], [4.251, 1.66, 5.891], [1.376, 10.072, 9.312], [1.098, 2.244, 10.077], [5.871, 8.29, 10.632], [6.706, 8.83, 6.349], [8.045, 3.649, 6.045], [2.8, 9.684, 9.994], [4.743, 0.946, 13.289], [3.29, 5.213, 6.007], [6.746, 5.658, 10.587], [0.672, 1.037, 12.423], [4.694, 6.698, 9.103], [4.519, 2.122, 12.18], [5.164, 3.973, 9.241], [9.095, 10.339, 13.586], [0.854, 3.676, 12.399], [1.117, 7.121, 7.058], [7.912, 4.486, 10.677], [1.428, 1.684, 5.464], [7.371, 4.934, 5.217], [9.78, 4.975, 8.31], [1.335, 2.31, 11.68], [6.162, 5.963, 5.706], [6.855, 2.518, 6.068], [9.676, 9.382, 6.612], [8.59, 4.231, 7.485], [10.389, 1.69, 6.032], [5.2, 8.245, 9.098], [3.717, 4.89, 7.538], [0.492, 8.458, 6.367], [1.83, 4.738, 16.423], [9.185, 5.082, 9.822], [5.915, 2.545, 9.454], [6.162, 6.861, 11.522], [3.567, 9.223, 23.811], [1.907, 1.61, 19.67], [8.299, 5.252, 15.024], [3.482, 2.625, 18.969], [1.818, 2.822, 23.381], [1.818, 8.071, 23.379], [9.025, 4.185, 16.616], [7.07, 6.782, 23.747], [0.375, 2.781, 19.41], [3.567, 5.407, 22.28], [5.318, 8.07, 23.38], [2.661, 8.238, 13.94], [5.962, 3.282, 18.984], [1.754, 0.083, 18.323], [7.28, 9.895, 16.252], [0.071, 0.157, 22.28], [8.933, 0.648, 18.097], [0.027, 7.358, 14.725], [0.066, 3.973, 23.804], [5.316, 9.537, 21.991], [0.615, 7.282, 16.709], [5.229, 1.668, 19.708], [5.15, 6.685, 19.541], [10.361, 9.661, 18.634], [4.686, 3.814, 17.53], [2.917, 3.602, 16.513], [0.069, 6.783, 23.747], [3.569, 1.533, 23.753], [1.818, 4.286, 21.989], [7.059, 9.878, 18.328], [3.549, 9.481, 18.322], [8.82, 9.541, 21.987], [1.82, 1.56, 21.799], [8.821, 6.812, 21.793], [8.818, 2.82, 23.374], [0.069, 9.224, 23.805], [9.06, 2.062, 19.599], [7.065, 3.971, 23.8], [5.314, 1.558, 21.793], [7.069, 1.531, 23.744], [8.952, 6.628, 19.455], [1.89, 6.429, 19.642], [5.318, 6.809, 21.796], [9.338, 6.249, 17.482], [5.316, 2.821, 23.374], [8.817, 4.29, 21.986], [8.823, 1.561, 21.791], [0.067, 5.406, 22.279], [1.82, 6.808, 21.796], [7.068, 0.155, 22.278], [0.013, 0.393, 20.223], [3.568, 3.974, 23.807], [5.66, 3.097, 15.942], [7.067, 5.406, 22.279], [3.568, 0.156, 22.285], [0.045, 5.604, 20.215], [8.504, 8.618, 19.076], [0.374, 4.301, 15.782], [3.365, 7.897, 19.627], [3.616, 0.278, 20.15], [1.821, 9.535, 21.987], [8.819, 8.073, 23.375], [7.074, 0.607, 20.042], [3.568, 6.781, 23.751], [0.068, 1.532, 23.751], [5.315, 4.288, 21.985], [0.426, 7.794, 19.006], [7.068, 9.222, 23.804], [5.634, 8.468, 18.605], [8.563, 3.571, 18.453], [5.332, 0.547, 18.018], [7.08, 6.018, 19.975], [5.72, 6.272, 15.084], [10.299, 9.198, 16.672], [5.498, 8.948, 14.312], [2.951, 2.577, 11.866], [1.484, 5.481, 17.859], [5.378, 0.432, 15.442], [10.018, 4.986, 13.484], [4.031, 9.64, 16.38], [6.367, 4.374, 14.277], [8.706, 2.506, 15.648], [3.581, 5.428, 20.185], [4.205, 9.091, 12.534], [9.157, 0.435, 15.669], [4.969, 3.605, 12.741], [2.378, 8.044, 17.259], [7.26, 7.702, 14.672], [2.96, 5.037, 12.032], [4.683, 6.596, 12.174], [3.952, 7.513, 15.641], [4.794, 5.784, 17.778]]}, "structure_after_r2SCAN": {"cell_angstrom": [10.5, 10.5, 29.0], "elements": "O O O O O O O O O Si O O Si Si O Si Si Si O O O O O O O Si O O O O O Si O O O O O O O O O O Si Si Si O Si O O O Si O O O Si Si O O Si Si Si O Si O Si Si O O Si O Si Si O Hf O O Hf Hf Hf O O Hf Hf O O O O Hf O O O O Hf Hf Hf Hf Hf O O O O Hf Hf O O O Hf O Hf O O O Hf Hf O O Hf O O Hf O Hf O O O Hf Hf O O O O O O Hf O O O O O O O O O O O O O O O Sm Sm O Sm O O Dy Dy O O Sm Dy O Dy O", "tags": "01101110110101000101001000100111001000011100110111111101000100000100111121112212122111121122111111222112222212221121222222121221111122122212111111111111111111111111", "positions_angstrom": [[2.528, 2.356, 7.731], [2.679, 8.232, 10.708], [9.662, 10.218, 10.77], [9.384, 2.866, 5.459], [3.258, 0.145, 11.141], [1.512, 6.544, 12.702], [0.743, 9.126, 12.49], [5.701, 1.542, 8.117], [5.309, 1.816, 10.697], [1.683, 7.202, 9.882], [9.777, 0.232, 5.728], [2.015, 5.703, 10.246], [1.121, 2.605, 8.505], [10.211, 10.349, 12.304], [4.651, 5.591, 5.189], [5.046, 5.304, 8.343], [5.757, 1.38, 6.504], [10.383, 9.458, 9.523], [10.267, 6.33, 7.544], [8.234, 4.351, 12.169], [6.161, 8.542, 7.846], [0.676, 4.146, 8.349], [2.41, 6.493, 15.372], [8.3, 8.687, 6.177], [2.06, 7.514, 8.329], [2.782, 2.344, 6.113], [4.046, 9.41, 8.924], [6.246, 7.569, 5.403], [6.214, 5.723, 7.311], [7.474, 7.216, 12.48], [0.161, 7.886, 9.967], [1.392, 7.983, 13.429], [2.756, 3.814, 5.425], [6.211, 10.37, 6.029], [7.415, 3.121, 9.855], [10.495, 1.789, 7.664], [9.468, 9.701, 8.183], [2.093, 6.323, 6.02], [4.251, 1.66, 5.891], [1.388, 10.076, 9.251], [1.078, 2.237, 10.068], [5.882, 8.341, 10.59], [6.706, 8.83, 6.349], [8.045, 3.649, 6.045], [2.809, 9.717, 9.951], [4.752, 1.06, 13.163], [3.29, 5.213, 6.007], [6.771, 5.713, 10.462], [0.58, 1.246, 12.464], [4.681, 6.709, 9.094], [4.524, 2.225, 12.068], [5.158, 3.979, 9.243], [9.102, 10.313, 13.476], [0.918, 3.858, 12.287], [1.117, 7.121, 7.058], [7.893, 4.513, 10.598], [1.428, 1.684, 5.464], [7.371, 4.934, 5.217], [9.78, 4.975, 8.31], [1.332, 2.438, 11.65], [6.162, 5.963, 5.706], [6.855, 2.518, 6.068], [9.676, 9.382, 6.612], [8.59, 4.231, 7.485], [10.389, 1.69, 6.032], [5.177, 8.259, 9.072], [3.717, 4.89, 7.538], [0.492, 8.458, 6.367], [2.043, 5.121, 16.174], [9.213, 5.102, 9.824], [5.929, 2.558, 9.414], [6.268, 6.923, 11.447], [3.941, 9.738, 23.495], [2.233, 2.063, 19.344], [8.504, 5.635, 14.844], [3.796, 3.049, 18.584], [2.192, 3.338, 23.065], [2.193, 8.586, 23.062], [9.272, 4.552, 16.359], [7.444, 7.297, 23.431], [0.71, 3.181, 18.927], [3.941, 5.922, 21.964], [5.692, 8.586, 23.063], [2.859, 8.557, 13.855], [6.216, 3.804, 18.661], [2.115, 0.472, 18.075], [7.612, 10.29, 16.039], [0.446, 0.673, 21.964], [9.283, 1.07, 17.777], [0.197, 7.666, 14.545], [0.44, 4.488, 23.488], [5.691, 10.053, 21.675], [0.855, 7.649, 16.499], [5.576, 2.156, 19.381], [5.528, 7.108, 19.26], [10.707, 10.115, 18.341], [4.912, 4.274, 17.216], [3.183, 4.036, 16.124], [0.443, 7.299, 23.431], [3.944, 2.048, 23.437], [2.193, 4.802, 21.673], [7.407, 10.304, 18.074], [3.911, 9.878, 18.174], [9.195, 10.057, 21.671], [2.195, 2.075, 21.483], [9.196, 7.328, 21.477], [9.192, 3.336, 23.058], [0.443, 9.74, 23.489], [9.401, 2.49, 19.287], [7.44, 4.486, 23.484], [5.689, 2.074, 21.477], [7.444, 2.047, 23.428], [9.328, 7.084, 19.213], [2.303, 6.972, 19.248], [5.692, 7.325, 21.48], [9.641, 6.676, 17.211], [5.691, 3.336, 23.058], [9.192, 4.805, 21.67], [9.198, 2.077, 21.475], [0.442, 5.922, 21.963], [2.195, 7.324, 21.48], [7.443, 0.67, 21.962], [0.371, 0.872, 19.918], [3.942, 4.489, 23.491], [5.874, 3.405, 15.707], [7.442, 5.922, 21.963], [3.942, 0.671, 21.968], [0.438, 6.081, 19.914], [8.829, 9.07, 18.804], [0.604, 4.667, 15.528], [3.847, 8.391, 19.54], [3.978, 0.783, 19.864], [2.195, 10.05, 21.671], [9.194, 8.589, 23.059], [7.446, 1.129, 19.725], [3.942, 7.297, 23.435], [0.443, 2.047, 23.435], [5.69, 4.803, 21.668], [0.668, 8.246, 18.779], [7.443, 9.738, 23.488], [6.012, 8.86, 18.294], [8.809, 3.993, 18.215], [5.649, 0.932, 17.771], [7.444, 6.451, 19.711], [5.971, 6.594, 14.965], [10.712, 9.624, 16.393], [5.741, 9.208, 14.164], [2.952, 2.655, 11.807], [1.725, 5.796, 17.634], [5.597, 0.806, 15.285], [10.079, 5.351, 13.18], [4.22, 9.925, 16.218], [6.523, 4.718, 13.956], [8.96, 2.882, 15.37], [3.926, 5.889, 19.871], [4.387, 9.311, 12.452], [9.454, 0.811, 15.404], [4.994, 3.708, 12.559], [2.69, 8.229, 17.361], [7.62, 8.053, 14.517], [3.071, 5.116, 11.961], [4.86, 6.588, 12.194], [4.254, 7.79, 15.568], [5.007, 6.273, 17.481]]}, "notes_on_the_results": {"known_limit": "Where our DFT code holds a lanthanide's 4f shell in the core, it uses pslibrary's PAW files with an added f projector. That projector was set by agreement with VASP, so a repeat in VASP isn't wholly independent. "}, "run_times": ["melt and quench of 2 cells with the learned potential PET-MAD, 64 runs (164 atoms): 3,714 to 6,602 s each on 4 vCPUs (AMD EPYC).", "r²SCAN relaxation in our DFT code, 128 runs (164 atoms): 125 to 1,239 s each on 16 vCPUs (AMD EPYC, Intel Xeon).", "HSE06 single point in our DFT code, 4 runs (164 atoms): 522 to 854 s each on 16 vCPUs (AMD EPYC, Intel Xeon)."]}